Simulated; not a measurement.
{"formula": "Ru2TiSn", "space_group": "Fm-3m", "property": "formation and cohesive energy", "units": {"formation energy": "eV per atom", "cohesive energy": "eV per atom"}, "notes": ["These energies are for 0 K, without zero-point motion, and without spin–orbit coupling unless their method names it.", "The starting structure is a calculated one from the Materials Cloud three-dimensional crystals database, as copied in the data set Massive Atomic Diversity, with 4 atoms in the primitive cell.", "A method without structure_from relaxed the crystal itself. Its time sums all of its runs on this crystal, with any search of magnetic orders. A method with structure_from starts from that ground state, whose runs its time leaves out, and so does one with relaxed_again_from, which then relaxes the crystal by its own method. Runs on elements and free atoms, which many crystals share, are mostly left out too. Machines differ, so like runs' times can differ severalfold. K-points are counted before symmetry."], "calculated": {"learned potentials": [{"method": "MACE-MPA-0 (a learned potential that was trained on PBE), at its own relaxed structure and not DFT's", "program": "UPET 0.3.1; MACE 0.3.16; ASE 3.30", "values": {"formation energy": -0.599}, "vCPU_hours": 0.23, "longest_run": "The learned potentials MACE-MPA-0, PET-MAD, PET-OMat and PET-OMATPES, relaxation in each (2 atoms): 41 s on 4 vCPUs (AMD EPYC)", "time_is_shared_with": ["PET-MAD", "PET-OMATPES", "PET-OMat"]}, {"method": "PET-MAD (a learned potential that was trained on r²SCAN), at its own relaxed structure and not DFT's", "program": "UPET 0.3.1; MACE 0.3.16; ASE 3.30", "values": {"formation energy": -0.658}, "vCPU_hours": 0.23, "longest_run": "The learned potentials MACE-MPA-0, PET-MAD, PET-OMat and PET-OMATPES, relaxation in each (2 atoms): 41 s on 4 vCPUs (AMD EPYC)", "time_is_shared_with": ["PET-OMATPES", "PET-OMat", "MACE-MPA-0"]}, {"method": "PET-OMat (a learned potential that was trained on PBE), at its own relaxed structure and not DFT's", "program": "UPET 0.3.1; MACE 0.3.16; ASE 3.30", "values": {"formation energy": -0.559}, "vCPU_hours": 0.23, "longest_run": "The learned potentials MACE-MPA-0, PET-MAD, PET-OMat and PET-OMATPES, relaxation in each (2 atoms): 41 s on 4 vCPUs (AMD EPYC)", "time_is_shared_with": ["PET-MAD", "PET-OMATPES", "MACE-MPA-0"]}, {"method": "PET-OMATPES (a learned potential that was trained on r²SCAN), at its own relaxed structure and not DFT's", "program": "UPET 0.3.1; MACE 0.3.16; ASE 3.30", "values": {"formation energy": -0.645}, "vCPU_hours": 0.23, "longest_run": "The learned potentials MACE-MPA-0, PET-MAD, PET-OMat and PET-OMATPES, relaxation in each (2 atoms): 41 s on 4 vCPUs (AMD EPYC)", "time_is_shared_with": ["PET-MAD", "PET-OMat", "MACE-MPA-0"]}], "the local density approximation": [{"method": "LDA", "program": "our DFT code", "notes": ["Its PAW files were made for PBE, and in tests two programs' LDA formation energies typically differed by 0.01 eV per atom, and by 0.02 in oxides."], "values": {"formation energy": -0.579}, "vCPU_hours": 0.058, "longest_run": "Our DFT code, LDA relaxation (4 atoms, 15×15×15 k-mesh, 4 steps): 11 s on 4 vCPUs (Intel Xeon)"}], "GGAs": [{"method": "AM05", "program": "VASP 6.6.1", "values": {"formation energy": -0.586}}, {"method": "BLYP", "program": "our DFT code", "values": {"formation energy": -0.437}, "vCPU_hours": 0.06, "longest_run": "Our DFT code, BLYP relaxation (4 atoms, 9×9×9 k-mesh, 5 steps): 10 s on 4 vCPUs (AMD EPYC)"}, {"method": "PBE", "program": "VASP 6.6.1", "values": {"formation energy": -0.553}}, {"method": "PBE", "program": "our DFT code", "values": {"formation energy": -0.553}, "vCPU_hours": 0.056, "longest_run": "Our DFT code, PBE single point with band energies (4 atoms, 9×9×9 k-mesh, bands at 376 k-points): 9 s on 4 vCPUs (Intel Xeon)"}, {"method": "PBEsol", "program": "our DFT code", "values": {"formation energy": -0.581}, "vCPU_hours": 0.057, "longest_run": "Our DFT code, PBEsol relaxation (4 atoms, 15×15×15 k-mesh, 3 steps): 8 s on 4 vCPUs (Intel Xeon)"}, {"method": "PBEsol", "program": "VASP 6.6.1", "values": {"formation energy": -0.58}}, {"method": "revPBE", "program": "our DFT code", "values": {"formation energy": -0.54}, "vCPU_hours": 0.067, "longest_run": "Our DFT code, revPBE relaxation (4 atoms, 15×15×15 k-mesh, 4 steps): 15 s on 4 vCPUs (Intel Xeon)"}, {"method": "RPBE", "program": "our DFT code", "values": {"formation energy": -0.534}, "vCPU_hours": 0.06, "longest_run": "Our DFT code, RPBE relaxation (4 atoms, 15×15×15 k-mesh, 2 steps): 9 s on 4 vCPUs (Intel Xeon)"}], "GGAs with dispersion forces": [{"method": "BEEF-vdW", "program": "VASP 6.6.1", "values": {"formation energy": -0.569}}, {"method": "optB86b-vdW", "program": "VASP 6.6.1", "values": {"formation energy": -0.571}}, {"method": "optB88-vdW", "program": "VASP 6.6.1", "values": {"formation energy": -0.548}}, {"method": "PBE+D3", "program": "our DFT code", "values": {"formation energy": -0.611}, "vCPU_hours": 0.068, "longest_run": "Our DFT code, PBE+D3 relaxation (4 atoms, 15×15×15 k-mesh, 4 steps): 10 s on 4 vCPUs (Intel Xeon)"}, {"method": "rev-vdW-DF2", "program": "VASP 6.6.1", "values": {"formation energy": -0.563}}, {"method": "revPBE+D3", "program": "our DFT code", "values": {"formation energy": -0.647}, "vCPU_hours": 0.062, "longest_run": "Our DFT code, revPBE+D3 relaxation (4 atoms, 15×15×15 k-mesh, 2 steps): 9 s on 4 vCPUs (Intel Xeon)"}, {"method": "rVV10", "program": "VASP 6.6.1", "values": {"formation energy": -0.517}}, {"method": "vdW-DF-cx", "program": "VASP 6.6.1", "values": {"formation energy": -0.582}}, {"method": "vdW-DF2", "program": "VASP 6.6.1", "values": {"formation energy": -0.411}}, {"method": "vdW-DF3-opt2", "program": "VASP 6.6.1", "values": {"formation energy": -0.562}}, {"method": "BEEF-vdW, with its ensemble's spread", "program": "VASP 6.6.1", "relaxed_again_from": "r²SCAN", "uncertainty_of_the_calculation": {"formation energy": 0.08}, "values": {"formation energy": -0.569}}], "meta-GGAs": [{"method": "LAK", "program": "VASP 6.6.1", "values": {"formation energy": -0.633}, "notes_on_the_results": {"notes": ["Its formation energy is from hcp Ru (space group P6_3/mmc), ω-Ti (space group P6/mmm, ferrimagnetic in LAK, unlike the real metal; LAK puts this form 16 meV per atom lower than hcp Ti) and grey Sn (space group Fd-3m)."]}}, {"method": "MS2", "program": "VASP 6.6.1", "values": {"formation energy": -0.708}}, {"method": "OFR2", "program": "VASP 6.6.1", "notes": ["In our tests this functional took one or more elements, which it isn't run on, to energies that seem too low by over 0.1 eV per atom. A compound could do the same."], "values": {"formation energy": -0.593}}, {"method": "r²SCAN", "program": "our DFT code", "values": {"formation energy": -0.648, "cohesive energy": 5.78}, "vCPU_hours": 0.044, "longest_run": "Our DFT code, r²SCAN single point with band energies (4 atoms, 7×7×7 k-mesh, bands at 2 k-points): 6 s on 4 vCPUs (Intel Xeon Platinum 8375C)"}, {"method": "r²SCAN", "program": "VASP 6.6.1", "values": {"formation energy": -0.645, "cohesive energy": 5.76}}, {"method": "r²SCAN", "program": "ABINIT 10.8.3", "values": {"formation energy": -0.649}}, {"method": "r²SCAN+D3", "program": "our DFT code", "values": {"formation energy": -0.683}, "vCPU_hours": 0.063, "longest_run": "Our DFT code, r²SCAN+D3 relaxation (4 atoms, 7×7×7 k-mesh, 5 steps): 7 s on 4 vCPUs (Intel Xeon)"}, {"method": "r²SCAN+D4", "program": "our DFT code", "values": {"formation energy": -0.669}, "vCPU_hours": 0.049, "longest_run": "Our DFT code, r²SCAN+D4 relaxation (4 atoms, 7×7×7 k-mesh, 5 steps): 6 s on 4 vCPUs (Intel Xeon)"}, {"method": "r²SCAN+rVV10", "program": "our DFT code", "values": {"formation energy": -0.672, "cohesive energy": 6.11}, "vCPU_hours": 0.058, "longest_run": "Our DFT code, r²SCAN+rVV10 single point (4 atoms, 5×5×5 k-mesh, spin-polarised): 6 s on 4 vCPUs (Intel Xeon)", "notes_on_the_results": {"notes": ["Its formation energy is from hcp Ru (space group P6_3/mmc), ω-Ti (space group P6/mmm, lower in r²SCAN+rVV10 than its usual form) and grey Sn (space group Fd-3m)."]}}, {"method": "SCAN", "program": "VASP 6.6.1", "values": {"formation energy": -0.694}, "notes_on_the_results": {"notes": ["Its formation energy is from hcp Ru (space group P6_3/mmc), ω-Ti (space group P6/mmm, ferrimagnetic in SCAN, unlike the real metal; SCAN puts this form 27 meV per atom lower than hcp Ti) and grey Sn (space group Fd-3m)."]}}, {"method": "r²SCAN+rVV10, corrected for spin–orbit coupling", "program": "our DFT code", "structure_from": "r²SCAN+rVV10", "spin_orbit_shift_from": {"formation energy": "r²SCAN+rVV10+SOC in our DFT code", "cohesive energy": "r²SCAN+rVV10+SOC in our DFT code"}, "values": {"formation energy": -0.668}, "vCPU_hours": 0.028, "longest_run": "Our DFT code, r²SCAN+rVV10+SOC single point with band energies (4 atoms, 6×6×6 k-mesh, bands at 7 k-points): 9 s on 4 vCPUs (Intel Xeon)", "notes_on_the_results": {"notes": ["Its formation energy is from hcp Ru (space group P6_3/mmc), ω-Ti (space group P6/mmm, lower in r²SCAN+rVV10 than its usual form) and grey Sn (space group Fd-3m)."]}}, {"method": "r²SCAN, corrected for spin–orbit coupling", "program": "our DFT code", "structure_from": "r²SCAN", "spin_orbit_shift_from": {"formation energy": "r²SCAN+SOC in our DFT code", "cohesive energy": "r²SCAN+SOC in our DFT code"}, "values": {"formation energy": -0.644}, "vCPU_hours": 0.042, "longest_run": "Our DFT code, r²SCAN+SOC single point with band energies (4 atoms, 6×6×6 k-mesh, bands at 7 k-points): 10 s on 4 vCPUs (Intel Xeon)"}], "hybrid functionals": [{"method": "HSE06", "program": "our DFT code", "values": {"formation energy": -0.845}, "vCPU_hours": 0.36, "longest_run": "Our DFT code, HSE06 single point (4 atoms, 5×5×5 k-mesh, spin-polarised): 21 s on 16 vCPUs (AMD EPYC)", "notes_on_the_results": {"notes": ["Its formation energy is from hcp Ru (space group P6_3/mmc), ω-Ti (space group P6/mmm, ferrimagnetic in the lowest state that our search found in HSE06, unlike the real metal; HSE06 puts this form 38 meV per atom lower than hcp Ti) and grey Sn (space group Fd-3m)."]}}, {"method": "HSE06", "program": "VASP 6.6.1", "values": {"formation energy": -0.836}, "notes_on_the_results": {"notes": ["Its formation energy is from hcp Ru (space group P6_3/mmc), ω-Ti (space group P6/mmm, antiferromagnetic in the lowest state that our search found in HSE06, unlike the real metal; HSE06 puts this form 54 meV per atom lower than hcp Ti) and grey Sn (space group Fd-3m)."]}}, {"method": "HSE06+D3", "program": "our DFT code", "values": {"formation energy": -0.954}, "vCPU_hours": 0.31, "longest_run": "Our DFT code, HSE06+D3 relaxation (4 atoms, 5×5×5 k-mesh, 5 steps): 18 s on 16 vCPUs (AMD EPYC)", "notes_on_the_results": {"notes": ["Its formation energy is from hcp Ru (space group P6_3/mmc), ω-Ti (space group P6/mmm, ferrimagnetic in the lowest state that our search found in HSE06+D3, unlike the real metal; HSE06+D3 puts this form 37 meV per atom lower than hcp Ti) and grey Sn (space group Fd-3m)."]}}, {"method": "HSEsol", "program": "our DFT code", "values": {"formation energy": -0.866}, "vCPU_hours": 0.5, "longest_run": "Our DFT code, HSEsol single point (4 atoms, 5×5×5 k-mesh, spin-polarised): 30 s on 16 vCPUs (AMD EPYC)", "notes_on_the_results": {"notes": ["Its formation energy is from hcp Ru (space group P6_3/mmc), ω-Ti (space group P6/mmm, ferrimagnetic in the lowest state that our search found in HSEsol, unlike the real metal; HSEsol puts this form 27 meV per atom lower than hcp Ti) and grey Sn (space group Fd-3m)."]}}, {"method": "HSE06, corrected for spin–orbit coupling", "program": "our DFT code", "structure_from": "HSE06", "spin_orbit_shift_from": {"formation energy": "r²SCAN+SOC in our DFT code"}, "values": {"formation energy": -0.841}, "vCPU_hours": 0.5, "longest_run": "Our DFT code, HSE06+SOC single point with band energies (4 atoms, 6×6×6 k-mesh, bands at 2 k-points): 81 s on 16 vCPUs (Intel Xeon)", "notes_on_the_results": {"notes": ["Its formation energy is from hcp Ru (space group P6_3/mmc), ω-Ti (space group P6/mmm, ferrimagnetic in the lowest state that our search found in HSE06, unlike the real metal; HSE06 puts this form 38 meV per atom lower than hcp Ti) and grey Sn (space group Fd-3m)."]}}], "the RPA": [{"method": "RPA", "program": "VASP 6.6.1", "structure_from": "r²SCAN", "qualified_as": {"formation energy": "from hcp Ti and white Sn"}, "uncertainty_of_the_calculation": {"formation energy": 0.03, "cohesive energy": 0.21}, "notes": ["The RPA's orbitals, r²SCAN's and not PBEsol's, were chosen here partly because they matched measured energies and volumes slightly better, in tests that may have included this crystal."], "values": {"formation energy": -0.68, "cohesive energy": 5.93}}]}, "without_a_value": [{"methods": ["revTPSS in VASP"], "why": "Our set-up doesn't run it."}, {"methods": ["r²SCAN-L in VASP"], "why": "Our set-up doesn't run it."}, {"methods": ["AFQMC on cohesion, on r²SCAN in our DFT code"], "why": "Our set-up doesn't run it: It takes no intermetallic compound of Ti, V, Zr or Nb with a metal of groups 8 to 10, since its walk, which has no constraint, lost its mean phase in all nine half-Heusler compounds of those that we tried. That goes by its ground state in r²SCAN, and not by the real crystal."}, {"methods": ["diffusion Monte Carlo on cohesion, on r²SCAN in our DFT code, using Quantum ESPRESSO 7.5 only for DFT steps"], "why": "It gave no result. The calculation failed on Ru₂TiSn in Fm-3m. It has almost no gap in LDA, whose orbitals this tool takes, and the tool is set up only for a clear one."}], "notes_on_the_results": {"notes_on_several_methods": [{"methods": ["r²SCAN", "r²SCAN, corrected for spin–orbit coupling"], "note": "Its formation energy is from hcp Ru (space group P6_3/mmc), ω-Ti (space group P6/mmm, lower in r²SCAN than its usual form) and grey Sn (space group Fd-3m)."}]}}